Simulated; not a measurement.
{"material": "amorphous Ga₂₂Se₇₈", "nominal_atomic_percent": {"Ga": 22.0, "Se": 78.0}, "how_its_cells_were_made": "A learned potential (a NEP) cooled 6 melts of about 100 atoms (starting temperature 1200 K) at 0.7 K/ps, under 0.3 GPa, and another, PET-MAD, annealed them. VASP, in r²SCAN+rVV10 without spin, then relaxed each glass's atoms and volume at 0 K. The melts were cooled under a load, which was chosen to bring six trial glasses near their measured densities. So fast a quench leaves more disorder than a real glass has, and the composition may really crystallise or unmix.", "cell": "Number 1 of 6. One cell's values scatter about the glass's.", "atoms_in_the_cell": {"Ga": 22, "Se": 78}, "structure": {"method": "A learned potential's quench, last relaxed in r²SCAN+rVV10 by our DFT code.", "cubic_cell_side_angstrom": 14.176, "positions_angstrom": {"Ga": [[1.32, 2.94, 13.39], [10.51, 13.25, 5.98], [1.38, 8.72, 2.27], [0.19, 5.59, 1.13], [4.26, 3.06, 5.5], [2.89, 0.39, 11.59], [7.25, 1.48, 6.13], [0.43, 11.35, 13.72], [12.07, 3.91, 13.57], [1.15, 7.68, 12.74], [2.3, 5.79, 4.24], [9.78, 0.84, 14.01], [6.93, 4.36, 8.39], [13.66, 1.69, 11.12], [8.06, 13.52, 3.02], [4.11, 8.96, 4.37], [3.79, 7.36, 10.3], [1.83, 12.16, 2.43], [4.09, 6.66, 7.39], [0.86, 9.81, 10.5], [10.2, 2.15, 4.0], [0.57, 7.45, 8.7]], "Se": [[9.78, 3.18, 12.99], [5.49, 12.16, 10.95], [13.02, 6.79, 7.21], [6.54, 14.06, 9.89], [3.03, 2.14, 9.91], [0.82, 0.6, 12.82], [8.9, 11.51, 0.23], [9.38, 8.04, 3.23], [0.3, 13.98, 7.96], [9.16, 6.49, 0.29], [5.34, 8.13, 8.73], [11.25, 9.99, 12.46], [2.38, 5.82, 9.04], [4.22, 3.02, 3.09], [5.03, 11.45, 6.98], [11.57, 4.06, 3.52], [12.63, 2.28, 1.06], [3.2, 12.43, 10.59], [9.76, 8.6, 11.21], [8.51, 6.02, 4.01], [8.44, 6.24, 8.48], [7.86, 2.78, 4.18], [1.17, 9.7, 8.19], [11.0, 3.63, 8.12], [3.75, 8.51, 2.1], [4.14, 5.38, 2.8], [7.05, 7.47, 14.14], [8.8, 4.22, 0.78], [7.65, 11.33, 2.21], [7.65, 14.17, 13.4], [9.66, 9.09, 5.35], [13.71, 7.71, 10.95], [0.57, 3.17, 1.53], [10.37, 5.21, 5.19], [3.7, 12.99, 3.72], [12.27, 6.11, 0.17], [3.64, 3.32, 13.57], [11.4, 1.12, 10.82], [8.16, 2.29, 8.2], [11.42, 1.24, 5.83], [4.63, 1.19, 13.22], [1.4, 0.23, 5.9], [11.42, 13.81, 12.72], [5.9, 3.85, 10.54], [4.93, 1.07, 6.49], [2.65, 11.76, 0.23], [0.26, 6.69, 3.26], [5.08, 5.72, 11.77], [13.89, 3.98, 11.85], [12.87, 12.4, 0.98], [8.74, 10.01, 9.68], [0.85, 1.87, 9.03], [6.23, 8.4, 5.29], [10.59, 10.24, 8.19], [2.93, 9.04, 11.8], [1.95, 3.94, 5.92], [11.87, 9.83, 5.09], [11.02, 12.53, 8.22], [10.18, 0.36, 2.24], [11.68, 12.0, 4.26], [0.74, 10.45, 3.73], [6.54, 1.1, 2.17], [8.09, 13.41, 5.49], [2.57, 7.63, 5.79], [8.43, 13.64, 11.17], [10.57, 9.77, 0.48], [3.33, 11.21, 5.36], [6.88, 10.61, 5.79], [6.76, 7.41, 11.84], [2.17, 5.97, 14.0], [0.01, 13.8, 2.27], [14.06, 11.73, 11.43], [13.19, 4.49, 7.58], [0.47, 2.16, 5.06], [0.02, 9.01, 0.25], [4.63, 14.07, 1.16], [10.17, 5.2, 9.66], [5.55, 4.98, 6.4]]}}, "density": {"method": "The volume that VASP's r²SCAN+rVV10 gave after the learned potential's quench.", "known_error": "It was about 4% under the measured density in 32 chalcogenide glasses and films.", "g_per_cm3": 4.48}, "thermal_conductivity": {"method": "Calculated by the harmonic theory of Allen and Feldman, in r²SCAN+rVV10 without spin, by our plane-wave PAW DFT code. That relaxed the cell's atoms again at its volume, to 0.003 eV/Å, and found its force constants by perturbation theory, at 420 eV and Γ. They were interpolated to 4×4×4 wavevectors. The long-ranged forces of the Born charges are left out in this cell, where the filled and empty levels at that k-point, which may be a defect's, lie within 0.5 eV, and the levels there are smeared by 0.05 eV. A mode's diffusivity sums its couplings to the others by the heat flux, and we gave that sum's delta function a Gaussian's standard deviation of 0.39 meV, which is four spacings of the lower half of the modes. The modes have Bose–Einstein statistics, and the structure is frozen at every temperature. Anharmonicity, the long free paths of sound waves, any electrons' heat and a film's interfaces are left out.", "known_error": "It usually reads low, and it failed its check on changes. For about 35 chalcogenide glasses and films at room temperature, it gave a median of about 0.75 of the measured value, and 0.6 to 1.15 for eight in ten. Most bulk selenides read about 0.7, as did Ge₂Sb₂Te₅, the best-measured film, while one laboratory's films and two Te-rich glasses mostly read high. It followed the changes among bulk Ge–Ga–Se glasses, but among like tellurides it did worse than assuming none. Other temperatures are unchecked, and many such glasses soften or crystallise below 600 K.", "at_300_k_w_per_m_k": 0.147, "along_x_y_and_z_at_300_k_w_per_m_k": [0.139, 0.159, 0.142], "by_temperature_w_per_m_k": {"100 K": 0.132, "150 K": 0.14, "200 K": 0.144, "250 K": 0.146, "300 K": 0.147, "400 K": 0.148, "500 K": 0.149, "600 K": 0.149}}, "run_times": ["r²SCAN+rVV10 relaxation, perturbation theory and Allen–Feldman sums in our DFT code (100 atoms): 3,201 s on 16 vCPUs (AMD EPYC)."]}